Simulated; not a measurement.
{"formula": "Fr3Rb2AtO6", "space_group": "C2/m", "property": "spin–orbit splittings at the band edges", "method": {"name": "r²SCAN with spin–orbit coupling", "program": "dft", "known_error": "In our tests on 11 semiconductors with no atom heavier than tellurium, r²SCAN's split-off energies were typically 5% under the measured ones (in Carrier and Wei, arXiv:cond-mat/0403409), while its gaps are usually too narrow, and its spin splittings have had only one test against measurement (Sakano et al., arXiv:1205.3005)."}, "notes": ["The bands, and so the gap, were made self-consistent with spin–orbit coupling, with no atom moved.", "The crystal has an inversion, which with time reversal keeps every level twofold, so no band's spins are split.", "Coordinates of k are in the reciprocal axes of the conventional cell.", "The remaining notes are on the crystal's structure and ground state.", "Nearly all the compounds of At and Fr from which the hull is built are copies of like elements' compounds, so a missing competing phase is likelier than usual.", "Spin–orbit coupling, left out unless a result names it, is strong in At. In our r²SCAN tests it raised four astatides' formation energies by 0.2 eV per At atom, lowered KAtF₄'s by as much, and narrowed the astatides' gaps by up to 0.9 eV.", "The gap in r²SCAN is typically 20 to 30% too narrow, by our tests."], "structure": {"cell": {"a": 6.952, "b": 12.061, "c": 6.957, "beta": 107.96}, "sites": [["Fr", "2a", 0, 0, 0], ["Fr", "4g", 0, 0.3276, 0], ["Rb", "4h", 0, 0.1666, 0.5], ["At", "2d", 0, 0.5, 0.5], ["O", "4i", 0.3254, 0, 0.6877], ["O", "8j", 0.1778, 0.3813, 0.6711]], "relaxed_in": "r²SCAN", "starting_structure": "a guess, made by putting other elements into another crystal's structure, with its cell estimated from like compounds, by learned potentials and a fit to DFT's volumes"}, "values": {"r²SCAN_gap_without_the_coupling_eV": 1.4, "r²SCAN_gap_with_the_coupling_eV": 1.43, "valence_top_at": "zone-boundary point k = (0.5, 0.5, 0)", "conduction_bottom_at": "Γ", "valence_spin_splitting_meV": 0, "valence_spin_splitting_coefficient_α_eV_Å": 0, "conduction_spin_splitting_meV": 0, "conduction_spin_splitting_coefficient_α_eV_Å": 0}, "ground_state": {"method": "r²SCAN", "program": "dft", "energy_above_hull_meV_per_atom": 3, "magnetic_order": "none"}, "notes_on_the_results": {"notes": ["Without the coupling, the valence edge at the zone-boundary point k = (0.5, 0.5, 0) has three levels within 159 meV. With it, the second pair of levels there lies 100 meV lower than the first, and the third 166 meV lower. The closest fit to one threefold level has a split-off energy of 44 meV. That doesn't count as a value, since unrelated levels can fit so small an energy by chance.", "Without the coupling, the conduction edge isn't a threefold level that lies clear of the other bands, so it gets no split-off energy."]}, "run_times": {"this_property": ["r²SCAN+SOC single point with band energies (12 atoms, 36 k-points, with a search for the band edges over many further k-points): 2.8 min on 16 vCPUs (AMD EPYC)."]}}